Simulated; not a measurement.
{"formula": "TiGeSi", "space_group": "C2/c", "property": "dilute substitutional solute", "of": {"solute": "C", "on_the_site_of": "Si"}, "method": {"name": "r²SCAN supercell, relaxed in a fixed cell and corrected for its strain", "program": "dft", "known_error": "In pure non-magnetic metals, plain r²SCAN missed 22 measured heats of solution by 0.13 eV on average and up to 0.5, 32 changes of volume by 0.6 Å³ and up to 3.8, with transition metals' the worst, and 18 bindings with a vacancy by 0.07 eV and up to 0.2, and all three heats at saturation were 0.3 to 0.7 eV too high; no compound was checked."}, "notes": ["One atom of C took the place of one of Si in a supercell of 48 atoms that repeats every 9.8 Å, and the atoms were relaxed in the fixed cell."], "structure": {"cell": {"a": 4.901, "b": 8.438, "c": 4.963, "beta": 119.43}, "sites": [["Ti", "4e", 0, 0.1237, 0.25], ["Ge", "4e", 0, 0.7927, 0.25], ["Si", "4e", 0, 0.4634, 0.25]], "relaxed_in": "r²SCAN", "starting_structure": "an ordered model of a disordered alloy, made by putting other elements into a structure from the Materials Project or the Crystallography Open Database and relaxing it with the learned potential PET-OMat"}, "values": {"replaces": "Si", "heat_of_solution_from_its_element_eV": 3.07, "chemical_potential_of_the_replaced_atom_for_that_heat_from_its_element_eV": -0.27, "heat_of_solution_at_saturation_eV": 3.83, "change_of_volume_Å3_per_solute_atom": -6.0}, "ground_state": {"method": "r²SCAN", "program": "dft", "energy_above_hull_meV_per_atom": 96, "magnetic_order": "none"}, "notes_on_the_results": {"notes": ["Its heat of solution on Si is 3.07 eV, counted from graphite (space group P6_3/mmc). By these energies the host lies above a mixture of other phases, and so can't grow in equilibrium. The conditions that those would set stand in for its growth, and of them the one that favours the solute most is taken, with a chemical potential, counted from the element at 0 K, of −0.27 eV for Si, in equilibrium with elemental Ge, solid TiSi from the Materials Project and solid Ti₅Ge₄ from the Materials Project. At saturation the heat on Si is 3.83 eV, with chemical potentials, counted from the elements at 0 K, of −0.55 eV for C and −0.05 eV for Si, in equilibrium with elemental Ge, solid TiSi from the Materials Project, solid SiC from the Materials Project and solid Ti₃GeC₂ from the Materials Project. The higher the heat at saturation, the less dissolves there. The other elements' sites weren't calculated, and may be cheaper. The host lies 96 meV per atom above its competing phases of other formulas, and is taken as level with them for the chemical potentials, which is a convention: setting them by the host and some of those phases could move a heat by many times that much.", "Relaxing moves the nearest atoms: 2 Si by between 0.14 Å inwards and 0.07 Å outwards; 5 Ti by 0.05 to 0.21 Å inwards; 3 Ge by 0.02 Å outwards on average. The C ends 0.43 Å off the site, and as nearest neighbours has 2 Si at 2.08 to 3.05 Å, 5 Ti at 2.19 to 3.01 Å and 4 Ge at 2.67 to 2.98 Å. By the cell's stress and the host's bulk modulus, each atom of C would shrink the crystal by 6.0 Å³, or 41% of a mean atom's volume. For the fixed cell's strain, 0.01 eV has been taken off its energy there. This state has no moments, and no run started with one on the solute.", "No site between the atoms was calculated, and C usually prefers one in a metal. The cell was relaxed again after the C had been pushed 0.3 Å off its place, so that no symmetry could hold it. That lowered the cell's energy by 0.07 eV for the lone C on Si, and the results above are for that form. A lower form may still have been missed. Zero-point motion and the entropy of vibrations are left out.", "The remaining notes are on the crystal's structure and ground state.", "Another structure of this formula, one from Alexandria in space group Cmcm, lies 40 meV per atom below the crystal."]}, "run_times": {"this_property": ["Choice of a supercell: 3 s on 16 vCPUs (AMD EPYC).", "r²SCAN single point, 6 runs: from 8 s (6 atoms, 1,536 k-points) to 13 min (48 atoms, 192 k-points) on 16 vCPUs, summing to 16 min.", "r²SCAN single point (48 atoms, 3×3×3 k-mesh, spin-polarised): 9.0 min on 4 vCPUs (Intel Xeon).", "r²SCAN relaxation in a fixed cell, 4 runs (48 atoms, 3×3×3 k-mesh): from 38 s to 98 s (both of those: 4 steps) on 16 vCPUs, summing to 4.0 min.", "Together these used 6.1 vCPU-hours.", "Its runs, timed or not, include those on the perfect crystal, but not any shared ones behind its elements' energies and its competing phases."]}}